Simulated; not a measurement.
{"formula": "Cs3(B12H12)Br", "space_group": "R-3m", "property": "electronic permittivity and Born charges", "method": {"name": "HSE06 perturbation theory, with the ions held, on the structure from r²SCAN", "program": "dft", "known_error": "In our tests of HSE06 on 19 crystals without moments, the electronic permittivity was typically 2% from the measured one, and at worst 35% too low."}, "notes": ["Those differ slightly, which adds to the error of any difference between the runs, and can by itself fail a check.", "The indices and the reflectance, at normal incidence, hold well below the gap and above the vibrations, and the polarisability is by Clausius and Mossotti's relation. A single permittivity is a mean over directions, and the single index and the reflectance follow from the mean electronic permittivity. The principal indices are listed lowest first, and the birefringence is their spread.", "Tensors have x along a and y in the plane of a and b, and a Born tensor is that of the atom at its site's listed position, with a row for each direction of the field. An element's sites are numbered in the structure's order.", "The structure's stability wasn't tested in HSE06.", "The remaining notes are on the crystal's structure and ground state.", "The gap in r²SCAN is typically 20 to 30% too narrow, by our tests."], "caution": "Some of these results are doubtful; see the notes after them.", "structure": {"cell": {"a": 10.498, "c": 11.839}, "sites": [["Cs", "9d", 0.5, 0, 0.5], ["B", "18h", 0.0564, 0.9436, 0.3866], ["B", "18h", 0.0912, 0.9088, 0.5269], ["H", "18h", 0.0966, 0.9034, 0.3067], ["H", "18h", 0.1559, 0.8441, 0.5469], ["Br", "3a", 0, 0, 0]], "relaxed_in": "r²SCAN", "starting_structure": "a calculated one from the Materials Project"}, "values": {"electronic_permittivity": 2.83, "refractive_index": 1.68, "principal_refractive_indices": [1.679, 1.682, 1.682], "birefringence": 0.002, "reflectance_below_the_gap": 0.065, "electronic_polarisability_Å3_per_formula_unit": 34.0, "electronic_permittivity_tensor": [[2.83, 0, 0], [0, 2.83, 0], [0, 0, 2.82]], "born_charges_e": [{"site": "Cs", "mean": 1.37, "tensor": [[1.34, 0, 0], [0, 1.42, 0.14], [0, 0.15, 1.36]]}, {"site": "B1", "mean": 0.04, "tensor": [[0.02, -0.1, -0.18], [-0.1, -0.09, 0.1], [-0.21, 0.12, 0.2]]}, {"site": "B2", "mean": 0.06, "tensor": [[0.26, -0.22, 0.09], [-0.22, 0.01, -0.05], [0.06, -0.03, -0.1]]}, {"site": "H1", "mean": -0.27, "tensor": [[-0.21, 0.04, 0.19], [0.04, -0.17, -0.11], [0.19, -0.11, -0.43]]}, {"site": "H2", "mean": -0.3, "tensor": [[-0.49, 0.21, -0.08], [0.21, -0.25, 0.05], [-0.07, 0.04, -0.14]]}, {"site": "Br", "mean": -1.32, "tensor": [[-1.36, 0, 0], [0, -1.36, 0], [0, 0, -1.24]]}]}, "ground_state": {"method": "r²SCAN", "program": "dft", "energy_above_hull_meV_per_atom": 0, "magnetic_order": "none"}, "notes_on_the_results": {"notes": ["The field's k-mesh was a little too coarse. So HSE06's response is corrected by two thirds of the change that r²SCAN shows from that mesh to a converged one, since HSE06's electronic permittivity changed by about that share in our tests. Uncorrected, the mean electronic permittivity is 2.81."]}, "run_times": {"this_property": ["HSE06 single point (28 atoms, 2×2×2 k-mesh): 8 s on 16 vCPUs (AMD EPYC).", "HSE06 DFPT permittivity and Born charges with their ground state (28 atoms, 2×2×2 k-mesh): 4.1 min on 16 vCPUs (AMD EPYC).", "r²SCAN DFPT permittivity and Born charges with their ground state (28 atoms, 2×2×2 k-mesh): 16 s on 16 vCPUs (AMD EPYC).", "r²SCAN DFPT permittivity and Born charges with their ground state (28 atoms, 32 k-points, further k-points of its own for the field's response): 15 s on 16 vCPUs (AMD EPYC).", "Together these used 76 vCPU-minutes."]}}